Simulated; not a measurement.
{"formula": "TaNi4B2", "space_group": "Cmmm", "property": "magnetic ground state among collinear orders", "method": {"name": "r²SCAN", "program": "dft", "known_error": "On metals of V to Ni other than oxides and halides in our tests, it told rightly whether a magnet has a net moment or is an antiferromagnet in 82 of 96, made strong magnets' net moments 14% too large on average, and gave moments to 13 of 22 that have no magnetic order. Its competing phases and elements may have used any of our builds. Put on one zero, their energies agreed within 0.13 meV per atom in nine of ten, but about one magnetic run in fifty ended in another state."}, "notes": ["The moments are spins alone, and a site's is that within a sphere whose radius is about 0.4 of its atom's shortest bond.", "A label such as Ni1 counts that element's sites, in the structure's order.", "The values with spin–orbit coupling rest on a further run, with no atom moved and the spins started along c. All the others leave it out.", "Moments that are too large can reverse the polarisation's sign, as they do in iron.", "In our tests r²SCAN made most magnetic metals' net moments too large, a few by over half. A weak moment can be several times too large, and even a large one may not be real."], "caution": "Some of these results are doubtful; see the notes after them.", "values": {"magnetic_order": "ferromagnetic", "kind_of_order_is_decided_in_this_method": false, "net_moment_μB_per_formula_unit": 0.61, "magnetisation_T": 0.1, "site_moments_μB": {"Ni1": 0.15, "Ni2": 0.17}, "spin_polarisation_at_fermi_level_percent": -22, "with_spin_orbit": {"sizes_of_spin_moments_μB": {"Ni": 0.24}, "net_spin_moment_μB_per_formula_unit": 0.98}, "without_it_on_the_same_k_points": {"sizes_of_spin_moments_μB": {"Ni": 0.26}, "net_spin_moment_μB_per_formula_unit": 1.03}, "list_of_orders": [{"order": "parallel spins", "energy_meV_per_magnetic_atom": 0}, {"order": "spins opposed in all of the Ni1–Ni1 pairs at 4.23 Å", "energy_meV_per_magnetic_atom": 2.1}, {"order": "no moments", "energy_meV_per_magnetic_atom": 4.5}]}, "structure": {"cell": {"a": 3.356, "b": 12.194, "c": 3.353}, "sites": [["Ta", "2a", 0, 0, 0], ["Ni", "4i", 0, 0.3267, 0], ["Ni", "4j", 0, 0.1735, 0.5], ["B", "4j", 0, 0.4285, 0.5]], "relaxed_in": "r²SCAN", "starting_structure": "a calculated one from the Alexandria database"}, "ground_state": {"method": "r²SCAN", "program": "dft", "energy_above_hull_meV_per_atom": 69}, "notes_on_the_results": {"notes": ["By their coarse meshes of k-points, the list's energies can be several meV off.", "The polarisation is averaged over about 0.1 eV, and is negative since it favours the minority spin.", "The magnetic order is undecided, since the lowest states are too close to rank with confidence. One of them has opposed spins and no net moment, and the values are for another. DFT often gives a metal weak moments that the real one lacks, so this one's may not be real.", "This is the lowest state found from 27 collinear starts. The list's distances and energies, per Ni, are from rougher runs with fewer k-points, on the structure relaxed from parallel spins. With the two compared states relaxed and with the full k-points, the best other state lies 0.3 meV per Ni higher.", "Its states at the Fermi level have no value with spin–orbit coupling, since the ground state and the further runs with it and without it don't all have the same net moment, which may or may not be the coupling's doing."]}}